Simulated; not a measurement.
{"formula": "NbAu8", "space_group": "I4/mmm", "property": "relaxed structure and formation energy", "method": {"name": "r²SCAN", "program": "our DFT code", "known_error": "On alloys and other crystals with few anions or none in our tests, it missed measured formation enthalpies by 0.05 eV per atom and volumes by 1.5% on average. Its competing phases and elements may have used any of our builds. Put on one zero, their energies agreed within 0.13 meV per atom in nine of ten, but about one magnetic run in fifty ended in another state."}, "notes": ["A learned potential took the relaxation's first steps, and DFT finished it. No distortion of lower symmetry was looked for, except any that an order of spins or orbitals brings, so the crystal may be unstable against one.", "The values with spin–orbit coupling rest on a further run, with no atom moved and the spins started along c. All the others leave it out. In our tests on six compounds, our DFT code and VASP differed by 0.01 eV per atom on average in the coupling's effect on the formation energy.", "The hull is built from a list of measured and predicted phases of these elements, in the same method. Most of those were relaxed by a learned potential and then loosely by DFT, which in a few left the potential's cell as it was.", "In our tests the cohesive energies of 22 transition metals missed by 0.4 eV per atom on average, and a compound carries its elements' errors in proportion.", "The states at the Fermi level are averaged over about 0.1 eV.", "A label such as Au1 counts that element's sites, in the structure's order.", "The formation energy is relative to bcc Nb and fcc Au.", "Our list of phases has no other structure of this formula, so none was compared."], "caution": "Some of these results are doubtful; see the notes after them.", "values": {"formation_energy_eV_per_atom": 0.03, "energy_above_hull_meV_per_atom": 86, "cohesive_energy_eV_per_atom": 3.73, "band_gap_eV": 0.0, "states_at_fermi_level_per_eV_per_atom": 0.54, "unenhanced_sommerfeld_coefficient_mJ_per_K2_per_mol_of_atoms": 1.27, "density_g_per_cm3": 17.47, "volume_Å3_per_atom": 17.62, "magnetic_order": "antiferromagnetic", "kind_of_order_is_decided_in_this_method": false, "net_moment_μB_per_formula_unit": 0.0, "formation_energy_with_spin_orbit_eV_per_atom": 0.014, "band_gap_with_spin_orbit_eV": 0.0, "states_at_fermi_level_with_spin_orbit_per_eV_per_atom": 0.55, "dimensions_of_bonding": 3, "is_polar": false, "nearest_neighbours_Å": {"Nb–Au": 2.84, "Au–Au": 2.88}, "neighbours": {"Nb": "12 Au (8 at 2.84 and 4 at 2.96 Å) [cuboctahedron]", "Au1": "2 Nb at 2.84 Å and 10 Au at 2.88 to 3.04 Å [cuboctahedron]", "Au2": "11 Au at 2.88 to 3.05 Å and 1 Nb at 2.96 Å [cuboctahedron]"}, "shortest_distances_of_other_pairs_Å": {"Nb–Nb": 3.94}, "lowest_mixture_of_other_formulas": [{"formula": "Au", "share_of_atoms": 0.667}, {"formula": "NbAu2", "space_group": "P6/mmm", "share_of_atoms": 0.333, "formation_energy_eV_per_atom": -0.168, "structure_is_from": "the Materials Project"}], "energy_above_that_mixture_meV_per_atom": 86}, "structure": {"cell": {"a": 8.972, "c": 3.941}, "sites": [["Nb", "2a", 0, 0, 0], ["Au", "8h", 0.3384, 0.3384, 0], ["Au", "8i", 0.3301, 0, 0]], "relaxed_in": "r²SCAN", "before_relaxation": {"source": "a calculated one from the Alexandria database", "space_group": "I4/mmm", "cell": {"a": 9.067, "c": 3.976}, "sites": [["Nb", "2a", 0, 0, 0], ["Au", "8h", 0.3385, 0.3385, 0], ["Au", "8i", 0.3302, 0, 0]]}}, "notes_on_the_results": {"notes": ["The magnetic order is undecided, since the lowest states are too close to rank with confidence. Only some starts reach its moments, and DFT often gives such a metal moments that the real one lacks, so this one's may not be real.", "The moments vanish in a run with spin–orbit coupling, so the magnetic order that is given may exist only without it."]}, "run_times": {"relaxation_and_ground_state": ["The learned potential PET-MAD, first guess at the structure, which DFT may not use (9 atoms): 11 s on 4 vCPUs (AMD EPYC).", "Our DFT code, r²SCAN single point, 8 runs: from 13 s (9 atoms, 192 k-points, light settings) to 86 s (18 atoms, 96 k-points, spin-polarised, light settings) on 4 vCPUs (Intel Xeon), summing to 4.2 min.", "Our DFT code, r²SCAN single point, 3 runs (18 atoms, spin-polarised): from 16 s (96 k-points, light settings) to 92 s (324 k-points) on 16 vCPUs (Intel Xeon), summing to 2.4 min.", "Our DFT code, r²SCAN relaxation, 4 runs (9 atoms, 320 k-points, spin-polarised): from 13 s (2 steps) to 25 s (5 steps) on 16 vCPUs (Intel Xeon), summing to 71 s.", "Our DFT code, r²SCAN single point with band energies (18 atoms, 324 k-points, bands at 216 k-points, spin-polarised): 2.2 min on 16 vCPUs (Intel Xeon).", "Our DFT code, r²SCAN single point with density of states (18 atoms, 75 k-points, 600-point k-mesh for the density of states, spin-polarised): 1.8 min on 16 vCPUs (Intel Xeon).", "Our DFT code, r²SCAN+SOC single point with density of states, 2 runs (18 atoms, 75 k-points, 600-point k-mesh for the density of states): 4.2 to 5.2 min each on 16 vCPUs (Intel Xeon).", "Our DFT code, r²SCAN+SOC single point with density of states (18 atoms, 75 k-points, 600-point k-mesh for the density of states): 21 min on 32 vCPUs (Intel Xeon).", "Together these used 16 vCPU-hours."]}}